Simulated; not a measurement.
{"formula": "Pr2MoC2", "space_group": "P4_2/mnm", "property": "electric field gradients and quadrupole couplings", "method": {"name": "r²SCAN", "program": "our DFT code", "known_error": "In our tests on 74 crystals, 83 quadrupole couplings of various elements lay typically 10% from the measured ones, and within 25% four times in five, though small ones can be far off."}, "notes": ["The gradients are for atoms at rest. Vzz is the tensor's principal value of largest size. A coupling is the size of eQVzz/h, for the isotope's tabulated quadrupole moment Q (Stone, IAEA, INDC(NDS)-0833, 2021). A site's number counts its element's sites in the structure's order.", "In our tests on five metals of lanthanides with 4f in the core, each relaxed in both codes, our DFT code's and VASP's gradients at atoms other than the lanthanide and Pt differed by up to a quarter, and small ones and their asymmetries by more.", "Any hyperfine field from the 4f moments of Pr is left out.", "The remaining notes are on the crystal's structure and ground state.", "Pr is calculated as trivalent, with its 4f electrons held in the core, so their moment and levels are left out. Its PAW file is pslibrary's, regenerated with an added f projector that was set by agreement with VASP."], "caution": "Some of these results are doubtful; see the notes after them.", "structure": {"cell": {"a": 5.852, "c": 10.508}, "sites": [["Pr", "8j", 0.1968, 0.1968, 0.3446], ["Mo", "4f", 0.1752, 0.1752, 0], ["C", "4c", 0, 0.5, 0], ["C", "4e", 0, 0, 0.1406]], "relaxed_in": "r²SCAN", "starting_structure": "a measured one from the Crystallography Open Database"}, "values": {"sites": {"Pr": {"Vzz_1e21_V_per_m2": null}, "Mo": {"Vzz_1e21_V_per_m2": -7.81, "asymmetry": 0.61, "Vzz_axis": "at right angles to c", "isotope": "95Mo", "quadrupole_coupling_size_MHz": 4.16, "highest_NQR_line_MHz": 1.17}, "C1": {"Vzz_1e21_V_per_m2": -2.67, "asymmetry": 0.6}, "C2": {"Vzz_1e21_V_per_m2": -0.47, "asymmetry": 0.23}}}, "ground_state": {"method": "r²SCAN", "program": "our DFT code", "energy_above_hull_meV_per_atom": 0, "magnetic_order_without_4f_moments": "none"}, "notes_on_the_results": {"notes": ["In 10²¹ V/m², Vzz comes out as −19.4 (asymmetry 0.37) at Pr. That isn't given as a value, since the 4f electrons are frozen as a round shell, which leaves out their own gradient.", "By Löwdin's projections, Mo's d orbitals hold 4.94 electrons, and dxy + dx²−y² − (dxz + dyz)/2 − dz² is +0.13, with z along the axis of Vzz. These counts move charge from anions to cations, so they compare only between sites with like neighbours, and to about 0.03 electron. A positive imbalance makes Vzz more positive, but uneven p orbitals, which aren't counted, often outweigh it.", "At C1 and C2, a coarser mesh of k-points may change the gradient by up to a quarter, or by 0.04 × 10²¹ V/m² where it is small."]}, "run_times": {"this_property": ["Our DFT code, r²SCAN single point with electric field gradients, 2 runs (20 atoms): 15 s (512 k-points) and 15 s (294 k-points) on 16 vCPUs (AMD EPYC).", "Our DFT code, r²SCAN single point (20 atoms, 294 k-points): 22 s on 16 vCPUs (AMD EPYC).", "Together these used 14 vCPU-minutes."]}}